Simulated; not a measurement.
{"formula": "IrSn4", "space_group": "P3_121", "property": "dilute substitutional solute", "of": {"solute": "Al"}, "method": {"name": "r²SCAN supercell, relaxed in a fixed cell and corrected for its strain", "program": "dft", "known_error": "In pure non-magnetic metals, plain r²SCAN missed 22 measured heats of solution by 0.13 eV on average and up to 0.5, 32 changes of volume by 0.6 Å³ and up to 3.8, with transition metals' the worst, and 18 bindings with a vacancy by 0.07 eV and up to 0.2, and all three heats at saturation were 0.3 to 0.7 eV too high; no compound was checked."}, "notes": ["One atom of Al took the place of one of Sn or Ir in a supercell of 60 atoms that repeats every 11.0 Å, and the atoms were relaxed in the fixed cell. Each of four unlike sites was calculated.", "An element's sites are numbered in the order in which the structure lists them.", "The values leave out spin–orbit coupling.", "The remaining notes are on the crystal's structure and ground state.", "r²SCAN puts grey tin, the reference for Sn, about 0.1 eV per atom too far below white tin, the metal (against the real difference in Mehl et al., arXiv:2010.07168). So a metal's formation energy can be about 0.1 eV too high for each Sn atom, as our fit to measured intermetallics also finds, with a wide scatter. That changes its energy above the hull only where elemental Sn is a competing phase."], "structure": {"cell": {"a": 6.849, "c": 8.617}, "sites": [["Ir", "3a", 0.3117, 0, "1/3"], ["Sn", "3b", 0.0842, 0, "5/6"], ["Sn", "3b", 0.6289, 0, "5/6"], ["Sn", "6c", 0.2341, 0.4952, 0.9344]], "relaxed_in": "r²SCAN", "starting_structure": "a calculated one from the Materials Cloud three-dimensional crystals database, as copied in the data set Massive Atomic Diversity"}, "values": {"replaces": "Sn", "site": ["Sn", "3b", 0.0842, 0, "5/6"], "heat_of_solution_from_its_element_eV": -0.38, "chemical_potential_of_the_replaced_atom_for_that_heat_from_its_element_eV": 0.0, "heat_of_solution_at_saturation_eV": 0.8, "change_of_volume_Å3_per_solute_atom": -5.9}, "ground_state": {"method": "r²SCAN", "program": "dft", "energy_above_hull_meV_per_atom": 13, "magnetic_order": "none"}, "notes_on_the_results": {"notes": ["Its heat of solution on Sn1 is −0.38 eV, counted from fcc Al (space group Fm-3m), so dissolving it gives off heat. That is for the growth of the host that favours the solute most, with a chemical potential, counted from the element at 0 K, of 0.00 eV for Sn, in equilibrium with elemental Sn. The heat would be −0.15 eV on Sn3, −0.08 eV on Sn2 and 1.52 eV on Ir, in the growth that favours each. At saturation the heat on Sn1 is 0.80 eV, with chemical potentials, counted from the elements at 0 K, of −1.18 eV for Al and 0.00 eV for Sn, in equilibrium with elemental Sn, solid IrSn₂ from the Materials Project and solid IrAl from the Materials Project. The higher the heat at saturation, the less dissolves.", "With the Al on Sn1, relaxing moves the nearest atoms: 2 Ir by 0.03 Å inwards; 7 Sn by between 0.08 Å inwards and 0.05 Å outwards. The Al ends 0.30 Å off the site, and as nearest neighbours has 2 Ir at 2.67 Å and 7 Sn at 2.87 to 3.28 Å. By the cell's stress and the host's bulk modulus, each atom of Al would shrink the crystal by 5.9 Å³, or 25% of a mean atom's volume. This state has no moments, and no run started with one on the solute.", "On Sn3 the Al would change the volume by −6.3 Å³, and has 2 Ir at 2.61 Å and 5 Sn at 2.98 to 3.23 Å. On Sn2 it would change the volume by −7.2 Å³, and has 2 Ir at 2.63 Å and 5 Sn at 2.93 to 3.21 Å. On Ir it would change the volume by +13.9 Å³, and has 8 Sn at 2.86 to 3.04 Å.", "No site between the atoms was calculated. Each cell was relaxed again after the Al had been pushed 0.3 Å off its place, so that no symmetry could hold it. That gained no more than 0.02 eV. A lower form may still have been missed. Zero-point motion and the entropy of vibrations are left out."]}, "run_times": {"this_property": ["Choice of a supercell: 2 s on 16 vCPUs (AMD EPYC).", "r²SCAN single point (15 atoms, 512 k-points): 61 s on 16 vCPUs (AMD EPYC).", "r²SCAN single point, 10 runs: from 23 s (15 atoms, 512 k-points) to 5.3 min (60 atoms, 128 k-points) on 16 vCPUs (AMD EPYC), summing to 22 min.", "r²SCAN relaxation in a fixed cell, 12 runs (60 atoms, 18 k-points): from 63 s (4 steps) to 2.9 min (7 steps) on 16 vCPUs, summing to 20 min.", "Together these used 12 vCPU-hours.", "Its runs, timed or not, include those on the perfect crystal, but not any shared ones behind its elements' energies and its competing phases."]}}